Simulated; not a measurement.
{"formula": "TiW", "space_group": "Pmma", "property": "orbital make-up of the electronic states", "method": {"name": "r²SCAN, with Löwdin's projections of the states", "program": "our DFT code", "known_error": "In our tests on 61 crystals, our DFT code and VASP agreed within 0.05 eV on a centre and 1 point on a share nine times in ten, but another choice of orbitals often changes a share by 10 to 60% of itself, and typically moves a centre by 0.1 eV, or by 0.3 for an early metal's d and 0.7 for a metal's p."}, "notes": ["Our DFT code projects the states on free atoms' orbitals, made orthogonal by Löwdin's method, and our own script averages over energy, so counts and shares are approximate.", "A shell's centre is the mean energy of the middle 80% of its filled states, over all its element's atoms, and its marks are the means around their 10% and 90% points. Its count includes its share of the bonds, so a formally empty shell has one too.", "Energies are from the Fermi level, and states are counted down to −17 eV. A shell may have gaps between its marks, so its centre is a mean and needn't be a level. Weight in a distant band can pull a mark far out, and the centre too.", "Densities of states are of both spins, and are converged to about 5%, except beside narrow peaks and in dips. Those at the Fermi level are averaged over about 0.1 eV, so beside a steep edge they take in its tail.", "The rest of the states lies in shells that aren't named, such as most elements' outer s, or in no orbital, as between the atoms. Most metals' empty p shells aren't projected on, so their neighbours' counts and shares take in part of that weight.", "These states are calculated without spin–orbit coupling, which would split W 5d.", "The remaining notes are on the crystal's structure and ground state.", "r²SCAN can give a metal moments that are too large, or that the real one lacks, and can choose the wrong order."], "caution": "The crystal's structure or ground state is in some doubt; see the notes after the results.", "structure": {"cell": {"a": 4.521, "b": 4.494, "c": 9.597}, "sites": [["Ti", "2e", 0.25, 0, 0.0858], ["Ti", "2e", 0.25, 0, 0.4007], ["Ti", "2f", 0.25, 0.5, 0.5932], ["W", "2e", 0.25, 0, 0.7584], ["W", "2f", 0.25, 0.5, 0.2453], ["W", "2f", 0.25, 0.5, 0.9127]], "relaxed_in": "r²SCAN", "starting_structure": "a calculated one from the Open Quantum Materials Database"}, "values": {"filled_shells": {"Ti 3d": {"electrons_per_atom": 2.9, "centre_eV": -1.42, "lower_mark_eV": -3.5, "upper_mark_eV": -0.2}, "W 5d": {"electrons_per_atom": 5.1, "centre_eV": -2.11, "lower_mark_eV": -3.9, "upper_mark_eV": -0.5}}, "states_at_the_fermi_level_per_eV_per_atom": 1.09, "mean_states_per_eV_per_atom_in_ranges_from_the_fermi_level": {"−1.5 to 0 eV": 1.28, "−0.3 to 0 eV": 1.33, "0 to 0.3 eV": 0.93, "0 to 1.5 eV": 0.67}, "shares_at_the_fermi_level_percent": {"Ti 3d": 51, "W 5d": 33, "the rest": 15}, "states_at_the_fermi_level_per_eV_per_atom_of_its_element": {"Ti 3d": 1.12, "W 5d": 0.72}}, "ground_state": {"method": "r²SCAN", "program": "our DFT code", "energy_above_hull_meV_per_atom": 69, "magnetic_order": "antiferromagnetic", "kind_of_order_is_decided_in_this_method": false}, "notes_on_the_results": {"notes": ["Within 1.5 eV of the Fermi level the density of states, per eV and atom and averaged over about 0.1 eV, is highest (1.41) at −1.15 eV. It stays above half of that from −2.58 to +0.68 eV, which reaches beyond those 1.5 eV. Within 1.5 eV of the Fermi level it is lowest (0.38) at +1.05 eV.", "The remaining notes are on the crystal's structure and ground state.", "Another structure of this formula, one from OQMD in space group Cmmm, lies 24 meV per atom below the crystal.", "The magnetic order is undecided, since the lowest states are too close to rank with confidence."]}, "run_times": {"this_property": ["Our DFT code, r²SCAN single point with density of states, 2 runs (24 atoms, 192 k-points, 900-point k-mesh for the density of states, spin-polarised): 3.4 to 3.5 min each on 16 vCPUs (AMD EPYC)."]}}